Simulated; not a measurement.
{"formula": "PrTbH2Cl4", "space_group": "P-6m2", "property": "band gap", "method": {"name": "HSE06, without phonons or spin–orbit coupling", "program": "our DFT code"}, "notes": ["Real 4f levels can lie within the gap, and absorb light below it.", "The remaining notes are on the crystal's structure and ground state.", "Pr and Tb are calculated as trivalent, with their 4f electrons held in the core, so those moments and levels are left out. Their PAW files are pslibrary's, regenerated with an added f projector that was set by agreement with VASP."], "structure": {"cell": {"a": 3.848, "c": 12.935}, "sites": [["Pr", "1a", 0, 0, 0], ["Tb", "1b", 0, 0, 0.5], ["H", "1c", "1/3", "2/3", 0], ["H", "1f", "2/3", "1/3", 0.5], ["Cl", "2h", "1/3", "2/3", 0.3672], ["Cl", "2i", "2/3", "1/3", 0.1414]], "relaxed_in": "r²SCAN+rVV10", "starting_structure": "a calculated one from the Open Quantum Materials Database"}, "values": {"band_gap_eV": 5.09, "gap_type": "direct", "valence_top_at": "Γ", "conduction_bottom_at": "Γ", "least_direct_gap_eV": 5.09}, "ground_state": {"method": "r²SCAN+rVV10", "program": "our DFT code", "energy_above_hull_meV_per_atom": 15, "band_gap_eV": 4.45, "magnetic_order_without_4f_moments": "none"}, "notes_on_the_results": {"notes": ["The conduction bands are as low at A, to within 0.01 eV."], "on_the_method": {"known_error": "In our tests on ten ionic halides to which it gave 4 to 6 eV, HSE06 was 1.1 to 2.6 eV narrower than the measured band gap."}}, "run_times": {"this_property": ["Our DFT code, HSE06 single point with band energies (8 atoms, 50 k-points, bands at 1 k-point): 15 s on 16 vCPUs (Intel Xeon)."]}}